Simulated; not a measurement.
{"formula": "Sc4C2F3", "space_group": "P-3m1", "property": "Bader charges", "method": {"name": "r²SCAN+rVV10, with Bader's analysis of the density", "program": "our DFT code", "known_error": "In our tests on over 100 crystals, our DFT code's and VASP's mean charges of an element differed by 0.01 e in the median, and by about 0.3 e at most, in perchlorates, where our DFT code's match a calculation with all the electrons."}, "notes": ["Sites are numbered by element in the order of the structure's list, and are given only where an element's atoms differ by 0.05 e or more.", "A Bader charge is not an oxidation state: in a salt it's usually smaller, and in an alloy it also counts how the atoms share the space.", "Our own script averages the atoms' charges, and gives any maximum of the density on a bond between two like atoms of a non-metal or metalloid to those atoms.", "Electrons between the atoms, as in an electride, count as an atom's unless the density has a maximum there."], "structure": {"cell": {"a": 3.278, "c": 12.459}, "sites": [["Sc", "2c", 0, 0, 0.3203], ["Sc", "2d", "1/3", "2/3", 0.1247], ["C", "2d", "1/3", "2/3", 0.7844], ["F", "1a", 0, 0, 0], ["F", "2d", "1/3", "2/3", 0.4105]], "relaxed_in": "r²SCAN+rVV10", "starting_structure": "a calculated one from the Alexandria database"}, "values": {"mean_charges_e": {"Sc": 1.75, "C": -2.21, "F": -0.86}, "charges_of_unlike_sites_e": {"Sc1": 1.85, "Sc2": 1.66, "F1": -0.93, "F2": -0.83}, "mean_basin_volumes_Å3": {"Sc": 9.9, "C": 16.6, "F": 14.4}}, "ground_state": {"method": "r²SCAN+rVV10", "program": "our DFT code", "energy_above_hull_meV_per_atom": 49, "magnetic_order": "none"}, "run_times": {"this_property": ["Our DFT code, r²SCAN+rVV10 single point with Bader charges (9 atoms, 900 k-points): 18 s on 4 vCPUs (AMD EPYC)."]}}